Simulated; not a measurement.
{"fragment": "NH", "formula": "HN", "face": "θ-CuAl₂(101)", "about": "Part of a network of reactions for the thermal atomic layer deposition of CuAl2 on itself. The slab was cut from the crystal at rev-vdW-DF2's lattice (a = 6.044, c = 4.870 Å), and is 6.3 Å thick, with its lowest 42% of atoms held and Al and Cu outermost. In rev-vdW-DF2 its surface energy is 20% above that of the lowest face that was tried, (001), at chemical potentials midway between those of the film's equilibria with its two neighbouring solids. In rev-vdW-DF2's tests of this slab with Cl, CO and an adatom, a finer k-mesh than the energies' moved an energy of adsorption by up to 0.03 eV (2.5%), a wider cell (where the site was the same) by 0.01 eV (1.1%), and more held layers by 0.11 eV (10.4%), where the percentages are of those energies' mean size. By rev-vdW-DF2's static energies this ending would take up more Al even at the film's Al-poor limit, so a lone fragment here binds to a face that would probably be partly covered. The film is taken to be this form of the crystal, though it may grow in another, or be amorphous.", "method": "Plane-wave PAW DFT. rev-vdW-DF2 made the structures and vibrations, from starts that learned potentials proposed, and r²SCAN+rVV10, optB88-vdW and RPBE are single points on those structures. optB88-vdW is close kin to rev-vdW-DF2, so their agreement shows little, and RPBE has no dispersion, so it binds large fragments too weakly. A star marks what is adsorbed. Each fragment is alone in its cell on a clean face, where a film that grows is crowded and rough. Energies are electronic, with no zero-point energy unless they say so. The slab is Al48Cu24, with its lowest 30 atoms held, in a cell of 1.41 nm² by 22.5 Å, with a dipole correction. Its k-mesh is 2×2 shifted for structures and 3×3 shifted for energies, which are extrapolated from a Gaussian smearing of 0.2 eV. Each energy had a search for lower electronic states. rev-vdW-DF2's also tested for a magnet, and the other methods have spin only where it found one. Free molecules and solids were relaxed in rev-vdW-DF2 too, in cells and meshes of their own, and each method has one cutoff for them and the slab. Atoms count as bonded within 1.22 times the sum of their covalent radii plus 0.1 Å, and hollows of different stacking aren't told apart. Wavenumbers are with the slab held still, so by the reduced mass the stretch of a bond to one of its atoms is too low, by up to about half where that atom is much the lighter.", "search": "The learned potential PET-MAD relaxed 32 starts, which were made by docking it at random sites. It then tried 16 changes to the lowest. Another learned potential relaxed 48 more starts. DFT relaxed 3 of the proposed structures.", "known_errors": ["Against 9 binding energies of H, O and small molecules on Ru, Rh and Ir, derived from measurements, the mean absolute error was 0.33 eV (29% of the mean size) in rev-vdW-DF2, 0.49 (43%) in r²SCAN+rVV10, 0.33 (29%) in optB88-vdW and 0.29 (25%) in RPBE. In rev-vdW-DF2, all of them were too strong. RPBE's error is mostly that of NH₃ and two alkanes, which it binds too weakly or not at all. In rev-vdW-DF2, 7 differences between them of over 0.2 eV (0.61 on average) were 25% off, and 100% had the right sign. So rev-vdW-DF2 missed our pass mark (0.2 eV and 25%, with differences under 50% off and 85% right in sign). Trends between faces are barely tested. No measured case had a halogen, a precursor or a large ligand, or was on Mo or a compound.", "A random 75 early fragments were searched again, about three times as hard and from another seed. In rev-vdW-DF2 that found a state over 0.1 eV lower (3% of a mean formation energy) in 6 of them, by at most 0.8 eV. The larger ones among them had had about 50 to 65 starts on PET-MAD, where later ones have 112."], "formation_energy_eV": {"reaction": "NH3(g) → NH* + H2(g)", "rev-vdW-DF2": -0.68, "r²SCAN+rVV10": -0.66, "optB88-vdW": -0.8, "RPBE": -0.29, "range": "0.51 eV, 84% of their mean size (0.14 eV without RPBE)", "signs": "agree"}, "in_rev-vdW-DF2": {"bonded": "N to 2 Al and 1 Cu", "bonds_to_the_slab_Å": {"N1–Al(s)": [1.86, 1.92], "N1–Cu(s)": [2.06]}, "own_bonds_Å": {"N1–H2": 1.02}, "bader_charge_e": -1.45, "bader_charges_e": {"N1": -1.81, "H2": 0.36}, "work_function_eV": {"clean": 4.6, "with_it": 4.42}, "d_band_centre_of_the_bonded_atoms_when_clean_eV": -3.3, "largest_move_of_a_slab_atom_Å": 0.59, "wavenumbers_cm-1": "309 464 523 695 859 3392", "poses_and_their_eV_above_it_on_the_structures_mesh": [["N to 2 Al and 1 Cu", 0.0], ["N to 3 Al", 0.02], ["N to 2 Al and 1 Cu", 0.25]], "structure_Å": "N1 0.00 0.00 0.85; H2 0.08 -0.12 1.87; Al(s) 1.50 0.15 -0.33; Cu(s) -0.38 -1.70 -0.24; Al(s) -1.34 0.96 -0.02"}, "run_times": ["a search for a fragment's poses with the learned potential PET-MAD (74 atoms): 111 s on 16 vCPUs (AMD EPYC).", "relaxations with a learned potential, and not DFT (74 atoms): 8 s on one shared H100.", "rev-vdW-DF2 relaxation of a slab, 4 runs (72 to 74 atoms): 43 to 59 s each on 16 vCPUs (AMD EPYC, Intel Xeon).", "rev-vdW-DF2 single point on a slab, with a search for lower electronic states, 4 runs (72 to 74 atoms): 18 to 758 s each on 16 vCPUs (AMD EPYC, Intel Xeon).", "r²SCAN+rVV10 single point on a slab, with a search for lower electronic states, 2 runs (72 to 74 atoms): 152 to 404 s each on 16 vCPUs (Intel Xeon).", "optB88-vdW single point on a slab, with a search for lower electronic states, 2 runs (72 to 74 atoms): 28 to 45 s each on 16 vCPUs (AMD EPYC).", "RPBE single point on a slab, with a search for lower electronic states, 2 runs (72 to 74 atoms): 21 to 26 s each on 16 vCPUs (AMD EPYC).", "rev-vdW-DF2 force constants of an adsorbate by finite differences in the DFT code (74 atoms): 374 s on 16 vCPUs (Intel Xeon)."]}